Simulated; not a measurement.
{"formula": "Y2CoCrO6", "space_group": "P2_1/c", "property": "dielectric response", "method": {"name": "r²SCAN+U (U = 2.3 eV on Co and 1 eV on Cr) finite displacements for the vibrations and the Born charges, by forces and Berry phases, and HSE06 perturbation theory for the electronic permittivity, at 0 K, in its magnetic order", "program": "dft", "known_error": "In our tests of this method on magnetic insulators in which HSE06 gave a value, most of them with a U, the electronic permittivity was typically 5% from the measured one (12 crystals, whose mean errors reached 10%), and the static one typically 7% (15, many measured at room temperature, whose mean errors reached 21%)."}, "notes": ["Perturbation theory here doesn't take r²SCAN with spin, so the electronic permittivity is HSE06's, on the same structure.", "The indices and the reflectance, at normal incidence, hold well below the gap and above the vibrations, and the polarisability is by Clausius and Mossotti's relation. A single permittivity is a mean over directions, and the single index and the reflectance follow from the mean electronic permittivity. The principal indices are listed lowest first, and the birefringence is their spread.", "Tensors have x along a and y in the plane of a and b, and a Born tensor is that of the atom at its site's listed position, with a row for each direction of the field. An element's sites are numbered in the structure's order.", "The listed frequencies are harmonic, at Γ and transverse, with each degenerate set given once. Stability away from Γ wasn't calculated.", "The remaining notes are on the crystal's structure and ground state.", "In our tests on oxides, the gap in r²SCAN with a U missed measured ones by 0.5 eV on average, and was about as often too wide as too narrow.", "r²SCAN+U can choose the wrong magnetic order, or give one to a crystal that really has none."], "values": {"static_permittivity": 15.0, "electronic_permittivity": 5.05, "ionic_permittivity": 9.98, "refractive_index": 2.25, "principal_refractive_indices": [2.231, 2.241, 2.269], "birefringence": 0.038, "reflectance_below_the_gap": 0.147, "electronic_polarisability_Å3_per_formula_unit": 14.6, "static_permittivity_tensor": [[15.5, 0, 0.1], [0, 14.1, 0], [0.1, 0, 15.5]], "electronic_permittivity_tensor": [[5.02, 0, 0.01], [0, 5.15, 0], [0.01, 0, 4.98]], "born_charges_e": [{"site": "Y", "mean": 3.89, "tensor": [[4.01, 0.26, -0.03], [0.16, 3.94, -0.03], [0.01, -0.06, 3.72]]}, {"site": "Co", "mean": 2.78, "tensor": [[2.65, 0.24, -0.25], [-0.15, 2.9, 0.12], [0.26, 0.16, 2.8]]}, {"site": "Cr", "mean": 3.28, "tensor": [[3.11, 0.44, 0.63], [-0.38, 3.43, -0.15], [-0.52, -0.37, 3.3]]}, {"site": "O1", "mean": -2.31, "tensor": [[-2.46, 0.6, 0.11], [0.69, -2.66, -0.07], [0.12, -0.11, -1.82]]}, {"site": "O2", "mean": -2.3, "tensor": [[-2.42, -0.7, -0.21], [-0.61, -2.7, -0.16], [-0.07, -0.08, -1.79]]}, {"site": "O3", "mean": -2.31, "tensor": [[-2.0, 0.32, -0.06], [0.35, -1.75, -0.02], [0.08, 0.07, -3.16]]}], "infrared_active_frequencies_cm-1": [116, 159, 174, 198, 200, 210, 213, 237, 257, 290, 309, 328, 336, 339, 352, 362, 363, 381, 385, 422, 442, 462, 488, 497, 503, 524, 528, 539, 546, 568, 568, 573, 578], "permittivity_that_each_adds": [0.0, 0.17, 0.02, 1.35, 0.0, 1.88, 0.7, 0.79, 0.03, 0.05, 0.0, 0.3, 0.02, 0.17, 0.3, 0.03, 0.12, 0.06, 0.02, 1.13, 0.05, 0.02, 0.48, 0.91, 0.29, 0.0, 0.01, 0.03, 0.27, 0.19, 0.02, 0.5, 0.08], "other_optical_frequencies_cm-1": [146, 148, 180, 188, 199, 221, 273, 283, 318, 333, 347, 393, 412, 424, 492, 496, 505, 529, 540, 547, 549, 637, 658, 663], "highest_polar_longitudinal_frequency_cm-1": 714}, "structure": {"cell": {"a": 5.2, "b": 5.484, "c": 9.079, "beta": 124.72}, "sites": [["Y", "4e", 0.2317, 0.0681, 0.7497], ["Co", "2a", 0, 0, 0], ["Cr", "2d", 0.5, 0, 0.5], ["O", "4e", 0.1398, 0.2013, 0.4478], ["O", "4e", 0.2509, 0.6965, 0.4485], ["O", "4e", 0.3482, 0.0315, 0.2466]], "relaxed_in": "r²SCAN+U (U = 2.3 eV on Co and 1 eV on Cr)", "starting_structure": "a guess, made by putting other elements into another crystal's structure, and relaxing or resizing it with learned potentials"}, "ground_state": {"method": "r²SCAN+U", "program": "dft", "energy_above_hull_meV_per_atom": 6, "magnetic_order": "ferromagnetic"}, "notes_on_the_results": {"notes": ["Of the 9.98 that the ions add to the mean permittivity, 1.88 comes from the vibration at 210 cm⁻¹ (kinetic energy 49% Y, 24% O, 15% Co and 12% Cr), 1.35 from that at 198 cm⁻¹ (43% O, 25% Y, 20% Co and 12% Cr) and 1.13 from that at 422 cm⁻¹ (63% O, 25% Co and 11% Cr). The lowest vibration that adds 0.1 or more is at 159 cm⁻¹ (75% Y and 11% Cr), and adds 0.17. The polar vibrations' mean frequency, weighted by what each adds and taken over inverse squares, is 266 cm⁻¹.", "The lowest optical vibration's kinetic energy is 74% Y and 15% O, and the highest one's 100% O.", "The structure's symmetry forbids piezoelectricity.", "For comparison, the crystal was relaxed again and calculated wholly in PBEsol, with a U of 3.32 eV on Co and 2.8 eV on Cr. Its volume there is 1.9% smaller. Its gap on the k-mesh is then 1.53 eV. That gives a mean electronic permittivity of 6.52 and a static one of 16.5, with the lowest vibration at 113 cm⁻¹. That relaxation, and any run in PBEsol with phonons or Berry phases, count in this record's times, but not in its values."]}, "run_times": {"this_property": ["r²SCAN+U finite-difference Γ-point phonons with their ground state (20 atoms, 72 k-points, spin-polarised): 6.4 min on 16 vCPUs (AMD EPYC).", "r²SCAN+U single point with Berry-phase polarisation, 31 runs (20 atoms, 144 k-points, spin-polarised): 15 to 62 s each on 16 vCPUs (AMD EPYC), summing to 24 min.", "HSE06 single point (20 atoms, 24 k-points, spin-polarised): 3.8 min on 16 vCPUs (AMD EPYC).", "HSE06 DFPT permittivity and Born charges with their ground state (20 atoms, 24 k-points, further k-points of its own for the field's response, spin-polarised): 3.9 min on 32 vCPUs (AMD EPYC).", "PBEsol+U single point (20 atoms, 48 k-points, spin-polarised): 14 s on 4 vCPUs (AMD EPYC).", "PBEsol+U single point (20 atoms, 200 k-points, spin-polarised): 15 s on 16 vCPUs (AMD EPYC).", "PBEsol+U relaxation (20 atoms, 48 k-points, spin-polarised, 6 steps): 10 s on 16 vCPUs (AMD EPYC).", "PBEsol+U single point with band energies, 2 runs (20 atoms, 200 k-points, spin-polarised): 18 s (bands at 36 k-points) and 30 s (bands at 103 k-points) on 16 vCPUs (AMD EPYC).", "PBEsol+U DFPT Γ-point phonons, permittivity and Born charges with their ground state (20 atoms, 72 k-points, further k-points of its own for the field's response, spin-polarised): 2.5 min on 16 vCPUs (AMD EPYC).", "Together these used 12 vCPU-hours."]}}